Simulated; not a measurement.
{"formula": "Ca3Co2O6", "space_group": "C2/c", "property": "thermal expansion", "method": {"name": "harmonic phonons by finite displacements in r²SCAN+U", "program": "Our DFT code for the forces and phonopy 4.13 for the interpolation, with our own scripts for the force constants and sums", "known_error": "In our tests of r²SCAN, 11 of 136 crystals with a measured structure had an imaginary mode, and in 7 crystals whose lowest mode was at 20i to 73i cm⁻¹, VASP's lay within 9 cm⁻¹ of it."}, "notes": ["Wavevectors q are in the reciprocal axes of the conventional cell.", "The remaining notes are on the crystal's structure and ground state.", "In our tests on oxides, the gap in r²SCAN with a U missed measured ones by 0.5 eV on average, and was about as often too wide as too narrow.", "r²SCAN+U can choose the wrong magnetic order, or give one to a crystal that really has none.", "With a U, an order of the d orbitals can distort a crystal far more than it really does."], "caution": "Some of these results are doubtful; see the notes after them.", "structure": {"cell": {"a": 8.659, "b": 9.025, "c": 6.297, "beta": 93.5}, "sites": [["Ca", "4e", 0, 0.1214, 0.25], ["Ca", "8f", 0.1809, 0.4363, 0.3822], ["Co", "4c", 0.25, 0.25, 0], ["Co", "4e", 0, 0.7567, 0.25], ["O", "8f", 0.0617, 0.3507, 0.0436], ["O", "8f", 0.1235, 0.085, 0.9117], ["O", "8f", 0.219, 0.3132, 0.7107]], "relaxed_in": "r²SCAN+U (U = 2.3 eV on Co)", "starting_structure": "a calculated one from the Materials Project"}, "values": {"mean_linear_expansion_at_300_K_1e-6_per_K": null}, "ground_state": {"method": "r²SCAN+U", "program": "our DFT code", "energy_above_hull_meV_per_atom": 30, "magnetic_order": "antiferromagnetic", "kind_of_order_is_decided_in_this_method": false}, "notes_on_the_results": {"notes": ["No expansion was calculated, since the quasi-harmonic approximation needs every phonon to be real.", "There are imaginary modes at 1 of the 6 wavevectors that were calculated. The lowest calculated mode is 63i cm⁻¹ at the zone-boundary point q = (1, 0, 0). It has 61% of its kinetic energy on O, 25% on Co and 15% on Ca. O moves furthest. So the crystal would distort at 0 K, unless zero-point motion prevents it. Heat can make such a structure stable, which harmonic phonons can't show.", "Its d or f orbitals are ordered, and how its modes split depends on which of their states the search found.", "The remaining notes are on the crystal's structure and ground state.", "The crystal's relaxation began in space group R-3c with 22 atoms in the primitive cell, and didn't keep that symmetry."]}, "run_times": {"this_property": ["Our DFT code, r²SCAN+U single point, 161 runs (spin-polarised): from 75 s (44 atoms, 64 k-points) to 11 min (88 atoms, 32 k-points) on 16 vCPUs, summing to 16 h.", "Our DFT code, PBEsol+U single point, 4 runs (44 atoms, spin-polarised): from 19 s (24 k-points) to 46 s (96 k-points) on 16 vCPUs, summing to 2.0 min.", "Our DFT code, PBEsol+U search for the lowest filling of the orbitals (44 atoms, 6 k-points, spin-polarised, light settings): 10 min on 4 vCPUs (AMD EPYC).", "Our DFT code, PBEsol+U relaxation, 2 runs (44 atoms, spin-polarised): 30 s (40 k-points, 2 steps) and 58 s (24 k-points, 6 steps) on 16 vCPUs (AMD EPYC).", "Our DFT code, PBEsol+U single point with band energies, 2 runs (44 atoms, 90 k-points, spin-polarised): 45 s (bands at 20 k-points) and 2.9 min (bands at 103 k-points) on 16 vCPUs (AMD EPYC).", "Our DFT code, PBEsol+U DFPT permittivity and Born charges with their ground state (44 atoms, 54 k-points, 96-point k-mesh for the field's response in a reduced basis, spin-polarised): 18 min on 32 vCPUs (AMD EPYC).", "phonopy, phonon spectrum and thermal properties from given force constants (22 atoms): 8 s on 4 vCPUs (AMD EPYC).", "phonopy, phonon density of states from given force constants (22 atoms): 3 s on 4 vCPUs (AMD EPYC).", "Together these used 267 vCPU-hours."]}}